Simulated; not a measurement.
{"formula": "Gd5Ga3", "space_group": "P4/ncc", "property": "plasma frequency and Fermi velocity", "method": {"name": "r²SCAN", "program": "The DFT code and BoltzTraP2 26.3.1", "known_error": "In our tests on 28 metals, its plasma frequencies missed the measured ones by 13% in the median and were mostly too high, most of all in the magnets Fe and FeSn, at 1.7 and 2.6 times the measured."}, "notes": ["BoltzTraP2 interpolated the bands from 730 irreducible k-points. The sums over the Fermi surface are at 300 K, without spin–orbit coupling. The plasma frequency is Drude's, unscreened. All electrons are taken to have one mean free path λ, which isn't calculated. Correlations that make electrons heavier are left out.", "These are the figures of the magnetic order that is given, and can change much with that order.", "The remaining notes are on the crystal's structure and ground state.", "r²SCAN can choose the wrong magnetic order in a metal."], "values": {"plasma_frequency_eV": 0.95, "rms_fermi_velocity_1e5_m_per_s": 1.14, "resistivity_times_mean_free_path_1e-16_ohm_m2": 68.4, "lowest_plasma_frequency_eV": 0.62, "highest_plasma_frequency_eV": 1.08, "resistivity_times_mean_free_path_along_best_axis_1e-16_ohm_m2": 54.7, "resistivity_times_mean_free_path_along_worst_axis_1e-16_ohm_m2": 137}, "structure": {"origin_choice": 2, "cell": {"a": 7.618, "c": 14.56}, "sites": [["Gd", "4c", 0.25, 0.25, 0.2293], ["Gd", "16g", 0.0667, 0.5941, 0.1003], ["Ga", "4c", 0.25, 0.25, 0.011], ["Ga", "8f", 0.1312, 0.8688, 0.25]], "relaxed_in": "r²SCAN", "starting_structure": "a measured one from the Crystallography Open Database"}, "ground_state": {"method": "r²SCAN", "program": "dft", "energy_above_hull_meV_per_atom": 1, "magnetic_order": "antiferromagnetic"}, "notes_on_the_results": {"notes": ["The plasma frequency is 1.08 eV in the ab plane and 0.62 along c, with a root mean square of 0.95. On their own k-mesh, these sums have 0.71 states per eV and atom at the Fermi level.", "The resistivity times λ is 54.7 × 10⁻¹⁶ Ω m² in the ab plane and 137 along c, with a harmonic mean of 68.4."]}, "run_times": {"this_property": ["r²SCAN single point with band energies, 10 runs (32 atoms, 128 k-points, spin-polarised): from 2.6 min (bands at 21 k-points) to 15 min (bands at 365 k-points) on 16 vCPUs, summing to 96 min.", "BoltzTraP2, band interpolation and Boltzmann transport, 5 runs (32 atoms): from 2 s (28 bands, 21 irreducible k-points) to 11 s (30 bands, 730 irreducible k-points) on 4 vCPUs (AMD EPYC), summing to 25 s.", "Together these used 25 vCPU-hours."]}}